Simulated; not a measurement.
{"formula": "ScPd2ZnAl2", "space_group": "P-3m1", "property": "orbital make-up of the electronic states", "method": {"name": "r²SCAN, with Löwdin's projections of the states", "program": "our DFT code", "known_error": "In our tests on 61 crystals, our DFT code and VASP agreed within 0.05 eV on a centre and 1 point on a share nine times in ten, but another choice of orbitals often changes a share by 10 to 60% of itself, and typically moves a centre by 0.1 eV, or by 0.3 for an early metal's d and 0.7 for a metal's p."}, "notes": ["Our DFT code projects the states on free atoms' orbitals, made orthogonal by Löwdin's method, and our own script averages over energy, so counts and shares are approximate.", "A shell's centre is the mean energy of the middle 80% of its filled states, over all its element's atoms, and its marks are the means around their 10% and 90% points. Its count includes its share of the bonds, so a formally empty shell has one too.", "In our tests against measurement (in arXiv:1505.05245 and arXiv:2007.11150), r²SCAN put the d states of Zn and Cd 1.6 to 3.2 eV too high.", "Energies are from the Fermi level, and states are counted down to −12 eV, or −17 for Sc 3d, Zn 3d and Al 3p. A shell may have gaps between its marks, so its centre is a mean and needn't be a level. Weight in a distant band can pull a mark far out, and the centre too.", "Densities of states are of both spins, and are converged to about 5%, except beside narrow peaks and in dips. Those at the Fermi level are averaged over about 0.1 eV, so beside a steep edge they take in its tail.", "The rest of the states lies in shells that aren't named, such as most elements' outer s, or in no orbital, as between the atoms. Most metals' empty p shells aren't projected on, so their neighbours' counts and shares take in part of that weight.", "The d shell of Sc is wide enough to take in part of the neighbours' states, so its weight in the filled states and at the Fermi level can be too high."], "structure": {"cell": {"a": 4.348, "c": 5.848}, "sites": [["Sc", "1a", 0, 0, 0], ["Pd", "2d", "1/3", "2/3", 0.2648], ["Zn", "1b", 0, 0, 0.5], ["Al", "2d", "1/3", "2/3", 0.7109]], "relaxed_in": "r²SCAN", "starting_structure": "a calculated one from the Alexandria database"}, "values": {"filled_shells": {"Sc 3d": {"electrons_per_atom": 1.9, "centre_eV": -2.08, "lower_mark_eV": -5.6, "upper_mark_eV": -0.2}, "Pd 4d": {"electrons_per_atom": 9.3, "centre_eV": -3.96, "lower_mark_eV": -5.4, "upper_mark_eV": -2.5}, "Zn 3d": {"electrons_per_atom": 9.9, "centre_eV": -7.82, "lower_mark_eV": -8.0, "upper_mark_eV": -7.3}, "Al 3p": {"electrons_per_atom": 2.5, "centre_eV": -3.42, "lower_mark_eV": -7.2, "upper_mark_eV": -0.6}}, "states_at_the_fermi_level_per_eV_per_atom": 0.42, "mean_states_per_eV_per_atom_in_ranges_from_the_fermi_level": {"−1.5 to 0 eV": 0.4, "−0.3 to 0 eV": 0.39, "0 to 0.3 eV": 0.46, "0 to 1.5 eV": 0.45}, "shares_at_the_fermi_level_percent": {"Sc 3d": 40, "Al 3p": 28, "Pd 4d": 13, "Zn 3d": 1, "the rest": 18}, "states_at_the_fermi_level_per_eV_per_atom_of_its_element": {"Sc 3d": 1.01, "Pd 4d": 0.16, "Zn 3d": 0.014, "Al 3p": 0.36}}, "ground_state": {"method": "r²SCAN", "program": "our DFT code", "energy_above_hull_meV_per_atom": 94, "magnetic_order": "none"}, "notes_on_the_results": {"notes": ["Within 1.5 eV of the Fermi level the density of states, per eV and atom and averaged over about 0.1 eV, is highest (0.52) at +1.05 eV. Within 1.5 eV of the Fermi level it is lowest (0.36) at −0.85 eV."]}, "run_times": {"this_property": ["Our DFT code, r²SCAN single point with density of states (6 atoms, 600 k-points, 3,179-point k-mesh for the density of states): 51 s on 4 vCPUs (Intel Xeon)."]}}